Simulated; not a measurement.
{"formula": "CaTaRh2", "space_group": "P4/mmm", "property": "surface energy and work function", "of": {"face": "(1 0 0)", "terminations": ["CaTa, with 2 Rh at 1.58 Å beneath it as cut", "2 Rh, with CaTa at 1.58 Å beneath it as cut"]}, "method": {"name": "r²SCAN on a slab", "program": "dft", "known_error": "In our r²SCAN tests, work functions were 0.2 eV too low on average and up to 0.7 (37 faces of 16 crystals), and five elements' mean surface energies within 21% of measurement; compounds' are untested."}, "notes": ["The surface stress is rough: in our test on one face of a metal, it went from 0.8 to 1.9 N/m with the mesh and the thickness.", "The slab's two sides differ, so its energy and stress are their means, and any pair of numbers is in the order of the terminations.", "The slab is bare and stoichiometric. A learned potential (PET-OMat) chose its cut and starting positions, from which r²SCAN relaxed it, with its middle held. A reconstruction may have been missed, and no other thickness was tried.", "The values leave out spin–orbit coupling."], "values": {"mean_surface_energy_J_per_m2": 1.98, "work_function_eV": [2.85, 3.92], "mean_tensile_surface_stress_averaged_over_directions_N_per_m": 0.1, "outer_atoms_move_out_from_slab_middle_A": [{"Ca": 0.13, "Ta": -0.47}, {"Rh": -0.37}]}, "structure": {"cell": {"a": 3.157, "c": 7.345}, "sites": [["Ca", "1a", 0, 0, 0], ["Ta", "1b", 0, 0, 0.5], ["Rh", "2h", 0.5, 0.5, 0.3012]], "relaxed_in": "r²SCAN", "starting_structure": "a calculated one from the Alexandria database", "slab": {"atoms": 20, "thickness_A": 15.8, "surface_cell": {"a": 3.16, "b": 7.34, "gamma": 90.0}}}, "ground_state": {"method": "r²SCAN", "program": "dft", "energy_above_hull_meV_per_atom": 0, "magnetic_order": "none"}, "notes_on_the_results": {"notes": ["The cut breaks 17.3 Ca–Rh (3.14 Å), 17.3 Ta–Rh (2.67 Å), 8.6 Rh–Rh (3.16 Å), 4.3 Ca–Ca (3.16 Å) and 4.3 Ta–Ta (3.16 Å) bonds per nm², for the two new faces together.", "Another cut of this face gives 1.74 J/m²."]}, "run_times": {"this_property": ["The learned potential PET-OMat, first guess at the structure, which DFT may not use (4 atoms): 11 s on 4 vCPUs (AMD EPYC).", "The learned potential PET-OMat, screening and relaxations of candidate slabs, 3 runs (at most 112 atoms): from 28 s (1 face) to 1.8 min (13 faces) on 16 vCPUs, summing to 2.7 min.", "r²SCAN relaxation in a fixed cell (16 atoms, 81 k-points, cell with vacuum, 5 steps): 56 s on 4 vCPUs (Intel Xeon 6975P-C).", "r²SCAN relaxation in a fixed cell, 3 runs (cell with vacuum): from 31 s (20 atoms, 60 k-points, 5 steps) to 70 s (28 atoms, 48 k-points, 5 steps) on 16 vCPUs (Intel Xeon), summing to 2.5 min.", "r²SCAN single point, 4 runs: from 33 s (8 atoms, 1,521 k-points) to 50 s (4 atoms, 3,024 k-points) on 4 vCPUs (Intel Xeon), summing to 2.7 min.", "r²SCAN single point, 3 runs (cell with vacuum): from 43 s (20 atoms, 144 k-points) to 2.3 min (28 atoms, 108 k-points) on 16 vCPUs (Intel Xeon), summing to 3.9 min.", "Together these used 2.7 vCPU-hours.", "These runs were for 4 cuts of its faces together."]}}